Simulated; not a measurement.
{"formula": "Ti12AgIn3", "space_group": "P4/mmm", "property": "orbital make-up of the electronic states", "method": {"name": "r²SCAN, with Löwdin's projections of the states", "program": "our DFT code", "known_error": "In our tests on 61 crystals, our DFT code and VASP agreed within 0.05 eV on a centre and 1 point on a share nine times in ten, but another choice of orbitals often changes a share by 10 to 60% of itself, and typically moves a centre by 0.1 eV, or by 0.3 for an early metal's d and 0.7 for a metal's p."}, "notes": ["Our DFT code projects the states on free atoms' orbitals, made orthogonal by Löwdin's method, and our own script averages over energy, so counts and shares are approximate.", "The remaining notes are on the crystal's structure and ground state.", "r²SCAN can give a metal moments that are too large, or that the real one lacks, and can choose the wrong order."], "values": {"filled_shells": null, "shares_at_the_fermi_level_percent": null}, "structure": {"cell": {"a": 4.217, "c": 16.512}, "sites": [["Ti", "1a", 0, 0, 0], ["Ti", "1b", 0, 0, 0.5], ["Ti", "2g", 0, 0, 0.245], ["Ti", "4i", 0, 0.5, 0.119], ["Ti", "4i", 0, 0.5, 0.3724], ["Ag", "1c", 0.5, 0.5, 0], ["In", "1d", 0.5, 0.5, 0.5], ["In", "2h", 0.5, 0.5, 0.246]], "relaxed_in": "r²SCAN", "starting_structure": "a calculated one from the Alexandria database"}, "ground_state": {"method": "r²SCAN", "program": "our DFT code", "energy_above_hull_meV_per_atom": 32, "magnetic_order": "ferromagnetic"}, "notes_on_the_results": {"notes": ["A run for this analysis departs from the ground state's: the energy differs by over 25 meV per atom and a moment differs by 1.03 μB. So one of the two isn't converged, or they are in different states. For that reason its figures, which follow, don't count as the crystal's values. Filled states per atom, of the shells that this analysis covers, with their centre, and in brackets their mean energies around the 10% and the 90% mark: Ti 3d, 2.9 electrons at −1.17 eV (−3.16 to −0.17); Ag 4d, 9.7 electrons at −5.32 eV (−5.52 to −4.72); In 5s, 1.2 electrons at −6.32 eV (−7.53 to −3.68); In 5p, 2.8 electrons at −2.46 eV (−4.49 to −1.06). Energies are from the Fermi level, and states are counted down to −12 eV, or −17 for Ti 3d, In 5s and In 5p. A shell may have gaps between its marks, and a little weight in a distant band can pull either one far out.", "A run for this analysis departs from the ground state's: the energy differs by over 25 meV per atom and a moment differs by 1.03 μB. So one of the two isn't converged, or they are in different states. For that reason its figures, which follow, don't count as the crystal's values. States at the Fermi level, per eV and per atom of each element: Ti 3d 0.704, Ag 4d 0.044, In 5s 0.003 and In 5p 0.081. So the states there are 90% Ti 3d, 3% In 5p and 7% in other orbitals. All the states, of both spins, per eV and atom: 0.587 at the Fermi level. Below it they average 1.393 over 0.3 eV and 1.175 over 1.5 eV, and above it 1.439 and 1.100. Averaged over about 0.1 eV, the curve that gives those means has 1.577 at its own Fermi level, so the figures at the Fermi level depend much on how the states are smeared and sampled. Within 1.5 eV of the Fermi level, and averaged over about 0.1 eV, that density is highest (1.58) at the Fermi level. It is lowest (0.75) at −0.50 eV."]}, "run_times": {"this_property": ["Our DFT code, r²SCAN single point with density of states, 2 runs (16 atoms, 1,024-point k-mesh for the density of states, spin-polarised): 69 s (243 k-points) and 8.2 min (676 k-points) on 16 vCPUs."]}}